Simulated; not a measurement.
{"formula": "K4AgPu3S8", "space_group": "C2/m", "property": "plasma frequency and Fermi velocity", "method": {"name": "r²SCAN+rVV10", "program": "The DFT code and BoltzTraP2 26.3.1", "known_error": "In our tests on 28 metals, its plasma frequencies missed the measured ones by 13% in the median and were mostly too high, most of all in the magnets Fe and FeSn, at 1.7 and 2.6 times the measured."}, "notes": ["BoltzTraP2 interpolated the bands from 400 irreducible k-points. The sums over the Fermi surface are at 300 K, without spin–orbit coupling. The plasma frequency is Drude's, unscreened. All electrons are taken to have one mean free path λ, which isn't calculated. Correlations that make electrons heavier are left out.", "In reality an actinide's 5f bands are much changed by spin–orbit coupling and by correlation, which are left out, so these figures are only a rough guide wherever those bands reach the Fermi level.", "These are the figures of the magnetic order that is given, and can change much with that order.", "The remaining notes are on the crystal's structure and ground state.", "A partly filled 5f shell has several states in r²SCAN, and a calculation can end in one that is up to 0.1 eV per atom above the lowest, with another gap and another ranking of the magnetic orders.", "r²SCAN puts the filled 5f levels of plutonium too high and the empty ones too low, which can close a gap, and then makes its magnetic order unreliable.", "r²SCAN+rVV10 can give a metal moments that are too large, or that the real one lacks, and can choose the wrong order."], "caution": "Some of these results are doubtful; see the notes after them.", "structure": {"cell": {"a": 13.961, "b": 8.159, "c": 8.563, "beta": 122.55}, "sites": [["K", "2a", 0, 0, 0], ["K", "2b", 0, 0.5, 0], ["K", "4e", 0.25, 0.25, 0], ["Ag", "2c", 0, 0, 0.5], ["Pu", "2d", 0, 0.5, 0.5], ["Pu", "4f", 0.25, 0.25, 0.5], ["S", "4i", 0.2421, 0, 0.7037], ["S", "4i", 0.2647, 0, 0.2947], ["S", "8j", 0.0196, 0.2583, 0.2972]], "relaxed_in": "r²SCAN+rVV10", "starting_structure": "a calculated one from the Alexandria database"}, "values": {"plasma_frequency_eV": 0.33, "rms_fermi_velocity_1e5_m_per_s": 0.45, "resistivity_times_mean_free_path_1e-16_ohm_m2": 233, "lowest_plasma_frequency_eV": 0.06, "highest_plasma_frequency_eV": 0.43, "resistivity_times_mean_free_path_along_best_axis_1e-16_ohm_m2": 148, "resistivity_times_mean_free_path_along_worst_axis_1e-16_ohm_m2": null, "spin_polarisation_of_current_percent": 100}, "ground_state": {"method": "r²SCAN+rVV10", "program": "dft", "energy_above_hull_meV_per_atom": 33, "magnetic_order": "ferromagnetic", "kind_of_order_is_decided_in_this_method": false}, "notes_on_the_results": {"notes": ["The plasma frequency is 0.43 eV along a, 0.37 along b and 0.06 normal to the ab plane, with a root mean square of 0.33.", "The resistivity times λ is 148 × 10⁻¹⁶ Ω m² at 2° from a, 170 along b and 4000 at 2° from the normal to the ab plane, with a harmonic mean of 233. A product of over 999 isn't given as a value, since it is only rough, and the k-mesh's noise can make it far too low.", "The mean plasma frequency is 0.33 eV for the majority spin and 0.00 eV for the minority spin, which add in squares. In these sums the two spins have 0.52 and 0.00 states per eV and atom. With one relaxation time, the current's spin polarisation is 100%, in favour of the majority spin.", "A plasma frequency under 0.2 eV may be mostly the k-mesh's noise.", "The remaining notes are on the crystal's structure and ground state.", "The ground state's moments on plutonium are the spins alone, without the orbital moments that spin–orbit coupling brings. The real moments on plutonium, and their order, may be quite different, or they may vanish.", "The magnetic order is undecided, since the lowest states are too close to rank with confidence.", "Spin–orbit coupling takes the ground state's density of states at the Fermi level from 0.49 to 0.37 per eV per atom."]}, "run_times": {"this_property": ["r²SCAN+rVV10 single point with band energies, 5 runs (16 atoms, 576 k-points, spin-polarised): from 6.7 min (bands at 320 k-points) to 7.7 min (bands at 400 k-points) on 32 vCPUs (AMD EPYC), summing to 35 min.", "BoltzTraP2, band interpolation and Boltzmann transport, 3 runs (16 atoms, 9 bands): from 3 s (56 irreducible k-points) to 5 s (400 irreducible k-points) on 4 vCPUs (AMD EPYC), summing to 11 s.", "Together these used 19 vCPU-hours."]}}